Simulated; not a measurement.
{"formula": "HfZrSnC", "space_group": "P-3m1", "property": "orbital make-up of the electronic states", "method": {"name": "r²SCAN, with Löwdin's projections of the states", "program": "our DFT code", "known_error": "In our tests on 61 crystals, our DFT code and VASP agreed within 0.05 eV on a centre and 1 point on a share nine times in ten, but another choice of orbitals often changes a share by 10 to 60% of itself, and typically moves a centre by 0.1 eV, or by 0.3 for an early metal's d and 0.7 for a metal's p."}, "notes": ["Our DFT code projects the states on free atoms' orbitals, made orthogonal by Löwdin's method, and our own script averages over energy, so counts and shares are approximate.", "A shell's centre is the mean energy of the middle 80% of its filled states, over all its element's atoms, and its marks are the means around their 10% and 90% points. Its count includes its share of the bonds, so a formally empty shell has one too.", "Energies are from the Fermi level, and states are counted down to −17 eV. A shell may have gaps between its marks, so its centre is a mean and needn't be a level. Weight in a distant band can pull a mark far out, and the centre too.", "Densities of states are of both spins, and are converged to about 5%, except beside narrow peaks and in dips. Those at the Fermi level are averaged over about 0.1 eV, so beside a steep edge they take in its tail.", "The rest of the states lies in shells that aren't named, such as most elements' outer s, or in no orbital, as between the atoms. Most metals' empty p shells aren't projected on, so their neighbours' counts and shares take in part of that weight.", "These states are calculated without spin–orbit coupling, which would split Hf 5d and Sn 5p."], "values": {"filled_shells": {"Hf 5d": {"electrons_per_atom": 3.0, "centre_eV": null, "lower_mark_eV": null, "upper_mark_eV": -0.7}, "Zr 4d": {"electrons_per_atom": 3.0, "centre_eV": -2.84, "lower_mark_eV": null, "upper_mark_eV": -0.6}, "Sn 5s": {"electrons_per_atom": 1.4, "centre_eV": -7.77, "lower_mark_eV": -10.1, "upper_mark_eV": -3.7}, "Sn 5p": {"electrons_per_atom": 2.8, "centre_eV": -3.2, "lower_mark_eV": null, "upper_mark_eV": -1.4}, "C 2p": {"electrons_per_atom": 3.3, "centre_eV": -3.7, "lower_mark_eV": -5.2, "upper_mark_eV": -2.6}}, "states_at_the_fermi_level_per_eV_per_atom": 0.39, "mean_states_per_eV_per_atom_in_ranges_from_the_fermi_level": {"−1.5 to 0 eV": 0.29, "−0.3 to 0 eV": 0.32, "0 to 0.3 eV": 0.38, "0 to 1.5 eV": 0.46}, "shares_at_the_fermi_level_percent": {"Zr 4d": 44, "Hf 5d": 29, "Sn 5p": 14, "C 2p": 4, "Sn 5s": 1, "the rest": 7}, "states_at_the_fermi_level_per_eV_per_atom_of_its_element": {"Hf 5d": 0.46, "Zr 4d": 0.69, "Sn 5s": 0.022, "Sn 5p": 0.22, "C 2p": 0.06}}, "structure": {"cell": {"a": 3.35, "c": 14.562}, "sites": [["Hf", "2d", "1/3", "2/3", 0.0838], ["Zr", "2d", "1/3", "2/3", 0.4136], ["Sn", "2d", "1/3", "2/3", 0.7526], ["C", "1a", 0, 0, 0], ["C", "1b", 0, 0, 0.5]], "relaxed_in": "r²SCAN", "starting_structure": "a calculated one from the Open Quantum Materials Database"}, "ground_state": {"method": "r²SCAN", "program": "our DFT code", "energy_above_hull_meV_per_atom": 10, "magnetic_order": "none"}, "notes_on_the_results": {"notes": ["Part of Hf 5d lies far down, among the s bands, which pull its lower mark down to −8.6 eV, and can pull its centre too, which comes out at −3.25 eV, so neither is given as a value.", "Part of Zr 4d lies far down, among the s bands, which pull its lower mark down to −7.6 eV, so that isn't given as a value.", "Part of Sn 5p lies far down, among the s bands, which pull its lower mark down to −7.2 eV, so that isn't given as a value.", "Within 1.5 eV of the Fermi level the density of states, per eV and atom and averaged over about 0.1 eV, is highest (0.63) at +1.45 eV. Within 1.5 eV of the Fermi level it is lowest (0.24) at −0.95 eV."]}, "run_times": {"this_property": ["Our DFT code, r²SCAN single point with density of states (8 atoms, 432 k-points, 2,645-point k-mesh for the density of states): 13 s on 16 vCPUs (AMD EPYC)."]}}